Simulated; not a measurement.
{"formula": "Ag14Sn2Te9", "space_group": "P-1", "property": "refractive index and optical absorption", "method": {"name": "r²SCAN+rVV10 by independent particles, moved to HSE06's gap, without excitons, local fields, phonons or spin–orbit coupling", "program": "dft", "known_error": "In our tests on 54 crystals with direct gaps over 1.2 eV, it missed the refractive index measured below the gap by 3% on average, while Abbe numbers were about a quarter too high, and absorption near the edge was often only half the measured."}, "notes": ["If p, d or f levels of Te form a band edge, spin–orbit coupling mixes them, which can shrink the spread between polarisations.", "The onsets share the error of HSE06's gap. In our tests on 80 compounds of Cu or Ag, HSE06 missed the measured gap by 0.35 eV on average, and was usually too narrow.", "The remaining notes are on the crystal's structure and ground state.", "r²SCAN+rVV10 puts Cu's and Ag's filled d levels too high, so such a compound's gap is typically 0.6 to 1.1 eV too narrow, and can close."], "caution": "Some of these results are doubtful; see the notes after them.", "structure": {"cell": {"a": 7.571, "b": 8.73, "c": 10.866, "alpha": 86.82, "beta": 83.51, "gamma": 64.55}, "sites": [["Ag", "2i", 0.0248, 0.6474, 0.0365], ["Ag", "2i", 0.0455, 0.9359, 0.7417], ["Ag", "2i", 0.0738, 0.5914, 0.5729], ["Ag", "2i", 0.1682, 0.8521, 0.4435], ["Ag", "2i", 0.3158, 0.0551, 0.0752], ["Ag", "2i", 0.3328, 0.7047, 0.8932], ["Ag", "2i", 0.3293, 0.0211, 0.5981], ["Sn", "2i", 0.4182, 0.3038, 0.6918], ["Te", "1a", 0, 0, 0], ["Te", "2i", 0.0018, 0.3225, 0.6927], ["Te", "2i", 0.2781, 0.1112, 0.3327], ["Te", "2i", 0.363, 0.3387, 0.9657], ["Te", "2i", 0.3949, 0.661, 0.638]], "relaxed_in": "r²SCAN+rVV10", "starting_structure": "a calculated one from the Alexandria database"}, "values": {"refractive_index_at_long_wavelengths": 3.81, "electronic_permittivity": 14.5, "refractive_index_at_589_nm": 4.22, "refractive_index_at_589_nm_by_polarisation": {"at 45° from a": 3.89, "at 40° from c": 3.99, "at 39° from b": 4.74}, "birefringence_at_long_wavelengths": 0.41, "birefringence_at_589_nm": 0.843, "abbe_number": null, "onset_of_direct_absorption_at_1_per_μm_eV": 1.0, "onset_above_band_gap_eV": 0.19, "onset_of_direct_absorption_at_10_per_μm_eV": 1.45, "direct_absorption_at_589_nm_per_μm": 36, "efficiency_of_an_ideal_solar_cell_0.5_μm_thick_by_direct_absorption_percent": 23.2}, "ground_state": {"method": "r²SCAN+rVV10", "program": "dft", "energy_above_hull_meV_per_atom": 79, "magnetic_order": "none"}, "notes_on_the_results": {"notes": ["Every transition is moved up by 0.35 eV, which makes the least direct gap 0.96 eV, as in HSE06. The band gap in HSE06 is 0.82 eV, and without phonons nothing is absorbed between the two.", "The transition across r²SCAN+rVV10's least direct gap, at Γ, is allowed: its Kane energy 2|p|²/m is 1.83 eV, as a mean over polarisations. That is summed over the 2 transitions within about 0.03 eV of the lowest.", "Some polarisation reaches 1 per μm at 0.97 eV, and at 1.15 eV all of them do, a spread of 0.18 eV. The first polarisation lies at 29° from a and the last at 47° from b, 80° apart.", "Up to 8 eV, the mean ε₂, smoothed by 0.1 eV, has a peak of 15 at 2.5 eV.", "Light of 589 nm lies above the direct gap, so the index there is the real part of a complex one, which we haven't tested and which can change fast with the wavelength. The mean index doesn't rise from 656 nm to 486, where it is 4.46 and 3.81, so it has no Abbe number.", "Sunlight (AM1.5G) offers 53.5 mA/cm² above the band gap of 0.82 eV, of which a film 500 nm thick on a mirror, with no reflection at its front, absorbs 47.7 by direct transitions. With only the radiative loss of a perfect absorber with that gap, a film's efficiency would be 23.2%.", "Spin–orbit coupling, which is left out, narrows the least direct gap by 0.18 eV, and may move the onsets by as much.", "The remaining notes are on the crystal's structure and ground state.", "Started from a learned potential's guess instead, DFT relaxes the crystal into another form, with space group P-1 and 25.48 Å³ per atom, which is 7 meV per atom lower, and which the energy above the hull doesn't count."]}, "run_times": {"this_property": ["HSE06 single point with band energies (25 atoms, 18 k-points, bands at 10 k-points): 94 s on 32 vCPUs (Intel Xeon).", "HSE06 single point (25 atoms, 18 k-points): 62 s on 32 vCPUs (Intel Xeon).", "r²SCAN+rVV10 single point with independent-particle optics (25 atoms, 60 k-points, 335 bands, k·p interpolation between the k-points): 4.2 min on 16 vCPUs (Intel Xeon).", "r²SCAN+rVV10 single point with independent-particle optics (25 atoms, 60 k-points, 1 k-point for the optics, 38 empty bands): 1.8 min on 16 vCPUs (Intel Xeon).", "Together these used 3.0 vCPU-hours."]}}